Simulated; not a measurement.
{"formula": "LaMnSi2", "space_group": "Cmcm", "property": "dilute substitutional solute", "of": {"solute": "As"}, "method": {"name": "r²SCAN supercell, relaxed in a fixed cell and corrected for its strain", "program": "dft", "known_error": "In pure non-magnetic metals, plain r²SCAN missed 22 measured heats of solution by 0.13 eV on average and up to 0.5, 32 changes of volume by 0.6 Å³ and up to 3.8, with transition metals' the worst, and 18 bindings with a vacancy by 0.07 eV and up to 0.2, and all three heats at saturation were 0.3 to 0.7 eV too high; no compound was checked; no magnet was checked in this functional."}, "notes": ["One atom of As took the place of one of Si or Mn or La in an antiferromagnetic supercell of 80 atoms that repeats every 9.3 Å, and the atoms were relaxed in the fixed cell. Each of four unlike sites was calculated.", "An element's sites are numbered in the order in which the structure lists them.", "The remaining notes are on the crystal's structure and ground state.", "r²SCAN can give a metal moments that are too large, or that the real one lacks, and can choose the wrong order."], "caution": "Some of these results are doubtful; see the notes after them.", "values": {"replaces": "Si", "site": ["Si", "4c", 0, 0.3272, 0.25], "heat_of_solution_from_its_element_eV": -0.8, "chemical_potential_of_the_replaced_atom_for_that_heat_from_its_element_eV": -0.33, "heat_of_solution_at_saturation_eV": 1.22, "change_of_volume_Å3_per_solute_atom": 3.9}, "structure": {"cell": {"a": 4.268, "b": 17.694, "c": 4.159}, "sites": [["La", "4c", 0, 0.0995, 0.25], ["Mn", "4c", 0, 0.7508, 0.25], ["Si", "4c", 0, 0.3272, 0.25], ["Si", "4c", 0, 0.4668, 0.25]], "relaxed_in": "r²SCAN", "starting_structure": "a measured one from the Crystallography Open Database"}, "ground_state": {"method": "r²SCAN", "program": "dft", "energy_above_hull_meV_per_atom": 0, "magnetic_order": "antiferromagnetic"}, "notes_on_the_results": {"notes": ["Its heat of solution on Si1 is −0.80 eV, counted from black As (space group Cmce, not its usual form), so dissolving it gives off heat. That is for the growth of the host that favours the solute most, with a chemical potential, counted from the element at 0 K, of −0.33 eV for Si, in equilibrium with solid LaMn₂Si₂ from the Materials Project and solid La₆Si₁₁ (structure by analogy). The heat would be −0.61 eV on Si2, 0.92 eV on Mn and 2.08 eV on La, in the growth that favours each. So those differences needn't be site preferences. The As prefers the site of Si1 to that of Mn by 1.73 eV where the host is grown poorest in Si, and the site of Si1 to that of Mn by 1.53 eV where it is poorest in Mn or La. At saturation the heat on Si1 is 1.22 eV, with chemical potentials, counted from the elements at 0 K, of −1.83 eV for As and −0.13 eV for Si, in equilibrium with solid LaAs from the Materials Project and solid MnSi from the Materials Project. The higher the heat at saturation, the less dissolves.", "With the As on Si1, relaxing moves the nearest atoms: 1 Si by 0.10 Å outwards; 4 Mn by 0.08 Å outwards. The As ends 0.13 Å off the site, and as nearest neighbours has 4 Mn at 2.50 to 2.53 Å and 1 Si at 2.70 Å. By the cell's stress and the host's bulk modulus, each atom of As would swell the crystal by 3.9 Å³, or 20% of a mean atom's volume. The As has next to no moment.", "On Si2 the As would change the volume by +4.4 Å³, and has 3 Si at 2.49 to 2.70 Å. On Mn it would change the volume by +5.7 Å³, and has 4 Si at 2.46 to 3.00 Å, 4 Mn at 2.65 to 3.30 Å and 1 La at 3.26 Å. On La it would change the volume by −5.3 Å³, ends 1.05 Å off the site, and has 4 Mn at 2.55 to 2.60 Å and 5 Si at 3.05 Å.", "No site between the atoms was calculated. Each cell was relaxed again after the As had been pushed 0.3 Å off its place, so that no symmetry could hold it. That lowered the cell's energy by 0.04 eV for the lone As on Mn, and the results above are for that form. A lower form may still have been missed. Zero-point motion and the entropy of vibrations are left out."]}, "run_times": {"this_property": ["Choice of a supercell: 2 s on 16 vCPUs (Intel Xeon).", "r²SCAN single point (16 atoms, 540 k-points, spin-polarised): 1.8 min on 4 vCPUs (Intel Xeon 6975P-C).", "r²SCAN single point, 2 runs (16 atoms, 540 k-points, spin-polarised): 4.8 to 4.9 min each on 4 vCPUs (Intel Xeon).", "r²SCAN single point, 3 runs (80 atoms, 108 k-points, spin-polarised): 9.7 to 10 min each on 16 vCPUs, summing to 30 min.", "r²SCAN single point, 2 runs (80 atoms, 108 k-points, spin-polarised): 7.9 to 11 min each on 32 vCPUs (AMD EPYC).", "r²SCAN relaxation in a fixed cell, 9 runs (80 atoms, 12 k-points, spin-polarised): from 97 s (4 steps) to 4.3 min (9 steps) on 16 vCPUs, summing to 27 min.", "r²SCAN relaxation in a fixed cell, 4 runs (80 atoms, 12 k-points, spin-polarised): from 8 s (4 steps) to 9 s (5 steps) on one H100 GPU, summing to 35 s.", "Together these used 26 vCPU-hours and 35 s of an H100.", "Its runs, timed or not, include those on the perfect crystal, but not any shared ones behind its elements' energies and its competing phases."]}}